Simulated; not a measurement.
{"formula": "Ca6Al7O16", "space_group": "I-43d", "property": "Bader charges", "method": {"name": "r²SCAN, with Bader's analysis of the density", "program": "our DFT code", "known_error": "In our tests on over 100 crystals, our DFT code's and VASP's mean charges of an element differed by 0.01 e in the median, and by about 0.3 e at most, in perchlorates, where our DFT code's match a calculation with all the electrons."}, "notes": ["A Bader charge is not an oxidation state: in a salt it's usually smaller, and in an alloy it also counts how the atoms share the space.", "Our own script averages the atoms' charges, and gives any maximum of the density on a bond between two like atoms of a non-metal or metalloid to those atoms.", "Electrons between the atoms, as in an electride, count as an atom's unless the density has a maximum there."], "values": {"mean_charges_e": {"Ca": 1.59, "Al": 2.56, "O": -1.71}, "mean_basin_volumes_Å3": {"Ca": 14.5, "Al": 3.6, "O": 19.9}}, "structure": {"cell": {"a": 11.995}, "sites": [["Ca", "24d", 0.112, 0, 0.25], ["Al", "12a", 0.375, 0, 0.25], ["Al", "16c", 0.233, 0.233, 0.233], ["O", "16c", 0.0661, 0.0661, 0.0661], ["O", "48e", 0.0353, 0.0558, 0.6501]], "relaxed_in": "r²SCAN", "starting_structure": "a calculated one from the Materials Project"}, "ground_state": {"method": "r²SCAN", "program": "our DFT code", "energy_above_hull_meV_per_atom": 0, "magnetic_order": "none"}, "notes_on_the_results": {"notes": ["The remaining notes are on the crystal's structure and ground state.", "The ground state's Fermi level lies about 0.9 eV above a gap of about 4.0 eV, with 2 electrons between them for every 58 atoms."]}, "run_times": {"this_property": ["Our DFT code, r²SCAN single point with Bader charges (58 atoms, 5×5×5 k-mesh): 24 s on 16 vCPUs (AMD EPYC)."]}}